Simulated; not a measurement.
{"formula": "Ca2Ge", "space_group": "Fm-3m", "property": "point defect", "of": {"defect": "N on Ge's site"}, "method": {"name": "r²SCAN supercell at one k-point, searched from several starting structures in PBEsol, corrected for its size, and set against HSE06's band edges", "program": "VASP 6.6.1, with our DFT code for the band edges and the permittivity, and pydefect 0.10.1 for the correction"}, "notes": ["Charges from +1 to −1 were calculated, in a supercell of 48 atoms whose images lie 12.4 Å apart. There, at one mean-value k-point, away from Γ, VASP relaxed ten defect structures with PBEsol, and then, with r²SCAN, the best at each charge that the defect held. A relaxation stops, often at its first step in the second functional, once it is predicted to gain under 4 meV more in the first or 8 meV in the second, and that gain is counted. One that runs out of steps may have up to 50 meV left. The size correction (after Kumagai and Oba) uses a static permittivity of 15.9.", "N₂ is taken as no richer than at 1000 K and 1 bar, and all else is at 0 K.", "Only the nearest neighbours are listed, so longer bonds may be left out."], "caution": "Some of these results are doubtful; see the notes after them.", "structure": {"cell": {"a": 7.172}, "sites": [["Ca", "8c", 0.25, 0.25, 0.25], ["Ge", "4a", 0, 0, 0]], "relaxed_in": "r²SCAN", "starting_structure": "a calculated one from the Materials Project"}, "values": {"host_band_gap_eV": 1.03, "stable_charges": [1, 0], "transition_levels": [{"charges": "+1/0", "above_valence_band_eV": 1.01, "below_conduction_band_eV": 0.02, "kind": "shallow donor"}], "formation_energy_with_fermi_level_at_valence_band_top_eV": {"+1": 1.35, "0": 2.36}, "formation_energy_with_fermi_level_in_mid_gap_eV": 1.87, "growth_for_these_energies": {"favours_the_defect": "most", "chemical_potentials_from_elements_at_0_K_eV": {"N": -1.59, "Ge": -1.04}, "in_equilibrium_with": ["solid Ca₆Ge₂N from Alexandria"]}}, "ground_state": {"method": "r²SCAN", "program": "our DFT code", "energy_above_hull_meV_per_atom": 0, "magnetic_order": "none"}, "notes_on_the_results": {"notes": ["Aligned by the mean electrostatic potential, HSE06's valence-band top lies 0.20 eV below r²SCAN's, and its conduction-band bottom 0.02 eV above r²SCAN's, whose gap is 0.81 eV with the supercell's settings. Unless it is said below, a deep level stays put while those edges move, so its depth changes by that edge's shift.", "The level (+1/0) is shallow: no deeper state of its electron was found by a search that began in PBEsol, and a hydrogen-like model with a calculated band mass of 0.45 free-electron masses binds it by roughly 0.024 eV.", "At a charge of +1, it has 4 Ca at 2.41 Å, where Ge had 8 Ca at 3.11 Å (of which 4 Ca are now 3.99 to 4.02 Å away), and lies 1.1 Å off the site.", "At a charge of −1 the extra electrons spread widely from each of the search's usual starting structures that settled in PBEsol, whose conduction band lies too low. So three distorted starting structures were relaxed again at a k-point where that band lies 0.34 eV higher. None gave a settled structure with those electrons localised in the gap. A DX centre isn't ruled out.", "The remaining notes are on the crystal's structure and ground state.", "At its size, the gap in r²SCAN is typically 20 to 40% too narrow, by our tests, and can be under half the real one."], "on_the_method": {"known_error": "Twenty donors' levels were 0.15 eV from measured ones on average, but the seven deeper than 0.1 eV were 0.4 off and the worst 1.4; formation energies were 0.5 eV off for Schottky and Frenkel pairs, nearly all in halides, and a like calculation of neutral oxygen vacancies was 0.8 eV off."}}, "run_times": {"this_property": ["Our DFT code, r²SCAN single point (3 atoms, 5×5×5 k-mesh): 4 s on 4 vCPUs (Intel Xeon).", "Our DFT code, HSE06 single point with band energies (3 atoms, 6×6×6 k-mesh, bands at 2 k-points): 12 s on 16 vCPUs (Intel Xeon).", "Our DFT code, r²SCAN single point with band energies (3 atoms, 6×6×6 k-mesh, bands at 4 k-points): 5 s on 4 vCPUs (Intel Xeon).", "Our DFT code, r²SCAN DFPT Γ-point phonons, permittivity and Born charges with their ground state (3 atoms, 6×6×6 k-mesh, further k-points of its own for the field's response): 25 s on 4 vCPUs (Intel Xeon).", "pydefect, finite-size charge corrections, 8 runs: 1 to 2 s each on 4 vCPUs, summing to 15 s.", "Its runs, timed or not, include those on the perfect crystal, and any on an element, but not those behind its hull of competing phases."]}}